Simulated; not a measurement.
{"film": "amorphous In₂O₃", "defect": "an oxygen vacancy", "method": "Plane-wave PAW DFT in VASP 6.6.1, with the potentials In_d, Ga_d_GW, Zn, O and H, at 450 eV, in a periodic amorphous cell of about 72 metal atoms, made self-consistent at the one k-point (¼, ¼, ¼). Each run begins with a rough one in PBEsol, which in a charged cell gives a BRMIX warning, as it starts from neutral atoms. Every run is a single point at a structure that r²SCAN relaxed in our DFT code, in a cell that a learned potential had quenched. A defect's structure is a minimum from a search about one site. It needn't be the lowest there, nor its charge the stable one. The cell has one defect for about 100 O, and a uniform background cancels any charge. Its O are matched to the perfect film's by the least movement, which also names any vacant site, and a distance from the defect is from the nearest of that site and its H. r²SCAN and LAK are meta-GGAs, and HSE06 is a screened hybrid. A shift is a core electron's binding energy, as XPS sees it, less its element's mean in the perfect cell. An initial-state shift has no hole, and is that of the depth of r²SCAN's 1s level, for the metals too. A shift with the hole comes from the cost in total energy of taking an electron from one atom's O 1s, In 3d, Ga 2p or Zn 2p shell and out of the cell, while the valence electrons relax, without spin, and the atoms and the other core electrons are held. That cost less the 1s level's depth is set against its mean over eight O, or two atoms of that metal, drawn at random from the perfect cell, and the difference is added to the initial-state shift. A defect's cell is aligned with the perfect one on the levels of the half of the atoms that lie furthest from the defect. The atoms described are any hydroxyl's O, the nearest metal to any H on metal and, where electrons are trapped, the nearby metal or pair of metals whose spheres gain most s electrons in r²SCAN. Beside an H, those must also match the metals that hold the electrons in our DFT code. If that leaves no O or no metal, the most changed one is added, which is that within 4 Å whose 1s level the defect moves most, up or down. In, Ga and Zn count as bonded to O within 2.65, 2.35 and 2.5 Å, and to H within 2.45, 2.2 and 2.25, and H to O within 1.3.", "film's_making": "The film is modelled by 7 cubic, periodic and stoichiometric cells of 180 atoms, with no surface and no hydrogen of their own. A learned potential cooled each from a melt, at 30 K/ps from 1,900 to 700 K, at no pressure. Most compositions were cooled more slowly, but those like this one then tend to crystallise. 5 more of this film's cells were dropped for beginning to crystallise. r²SCAN relaxed the cells to zero pressure, though a cube keeps a shear stress of about 1 GPa, and aged them: it put a vacancy (neutral, and +2) or a proton at each O, or a hydride beside each metal atom, relaxed, undid that and relaxed again, and kept any form that was over 0.04 eV lower with no O–O or metal–metal bond. A wider search can still find lower ones. A sputtered or ALD film isn't made so, and its structure may differ.", "known_errors": "An initial-state shift can have the wrong sign beside a defect: in our first 450 or so defects, r²SCAN's hole added 0.4 to 1.0 eV at a hydroxyl, and took 0.3 to 1.0 eV from a metal with trapped electrons, 0.2 ± 0.1 from a hydride's metal and 0.1 ± 0.2 from an O beside a vacancy. Beside a charged defect that was alone, with no free carriers, the shifts would be roughly 0.2 eV higher for each positive charge and lower for each negative one, which can be 100% of them, and that isn't added. The few drawn atoms leave the zero of the shifts with a hole unsure by about 0.04 eV, or 8% of a shift of 0.5 eV. In five defects' cells, a cutoff of 600 eV or four k-points moved r²SCAN's shifts by at most 0.01 eV, or 2% of their mean size. Between gases, such shifts were within about 5% of those of PySCF with all electrons, though each metal had only two or three gases. No larger cell was tried, and no second code has repeated a film.", "lab_check": "Against hydroxyls' measured O 1s shifts in eight crystalline hydroxides and oxyhydroxides, r²SCAN's were 14% (0.16 eV) off on average, mostly too small, which passes our bar of 25%. LAK's and HSE06's were 12% off. In amorphous InGaZnO₄, ZnGa₂O₄ and ZnAl₂O₄, seven separations of O 1s from a metal's line, less the same in that metal's own oxide, were 92% (0.23 eV) off in r²SCAN, which misses that bar, though the sources themselves scatter by 0.1 to 0.3 eV. The shifts of metal–metal bonds in GaSe and InSe had the right sign and were 33% too small, but are too few for a test. No shift at a vacancy or a hydride was checked.", "series": "XPS shifts: oxygen vacancies in amorphous In₂O₃", "cell": {"name": "cell 6, site 127", "atoms_with_no_defect": "In72 O108", "side_Å": 13.45, "film's_density_g/cm³": 6.77}, "charge": "0", "metals_about_the_vacant_site_in_the_perfect_film": "In3", "atoms_within_4_Å_of_the_defect_or_described_below,_by_their_numbers_in_this_cell,_xyz_in_Å": "the vacant site: 0.00 0.00 0.00; In 8: 0.14 1.65 0.61; In 47: -1.83 -0.46 0.68; In 34: 2.52 -0.36 -0.20; O 139: -0.71 -1.85 1.94; O 172: 2.25 1.56 0.54; O 117: 2.06 0.34 -2.15; O 137: 1.81 -2.37 -0.46; O 83: 0.13 2.81 -1.18; O 164: 2.38 -1.12 1.95; O 133: -1.60 -2.97 -0.41; O 118: -2.70 1.54 1.48; In 35: 0.16 -3.45 0.51; O 178: -3.33 -0.93 -0.78; O 167: -0.02 2.99 2.27; In 70: 1.72 2.34 -2.41; In 51: 0.97 -1.99 3.27", "about_this_form": ["This form is a minimum in r²SCAN, but not in HSE06. Relaxing it in HSE06 in our DFT code led to another structure, with a move of 0.6 Å. All values here, HSE06's included, are at r²SCAN's structure.", "In r²SCAN this form's highest filled level lies 0.3 to 0.7 eV under the conduction edge. "], "atoms": [{"line": "O 1s of atom 172", "is": "the most changed O within 4 Å", "neighbours_(and_how_many_O_each_metal_has)": "In at 2.08 Å (5 O), In at 2.12 Å (3 O), In at 2.15 Å (6 O)", "from_the_defect_Å": 2.79, "in_the_perfect_film": "In at 2.12 Å (6 O), In at 2.14 Å (6 O), In at 2.16 Å (5 O)", "moved_from_there_Å": 0.16, "initial-state_shift_in_r²SCAN_eV": -0.1, "of_which_the_change_from_the_perfect_film_eV": 0.41, "shift_with_the_hole_eV": {"r²SCAN": -0.3, "LAK": -0.31, "HSE06": -0.34}}, {"line": "In 3d of atom 8", "is": "a metal with a share of the trapped electrons", "neighbours": "O at 2.12, 2.13 and 2.14 Å; nearest metal In at 2.88 Å", "from_the_defect_Å": 1.76, "in_the_perfect_film": "O at 2.05, 2.09, 2.10, 2.16 and 2.32 Å; nearest metal In at 3.17 Å", "moved_from_there_Å": 0.31, "s_electrons_gained_in_r²SCAN": 0.14, "initial-state_shift_in_r²SCAN_eV": 0.39, "of_which_the_change_from_the_perfect_film_eV": 0.55, "shift_with_the_hole_eV": {"r²SCAN": -0.17, "LAK": -0.2, "HSE06": -0.2}}, {"line": "In 3d of atom 47", "is": "a metal with a share of the trapped electrons", "neighbours": "O at 2.15, 2.18, 2.19 and 2.32 Å; nearest metal In at 2.88 Å", "from_the_defect_Å": 2.01, "in_the_perfect_film": "O at 2.05, 2.13, 2.16, 2.18, 2.38 and 2.38 Å; nearest metal In at 3.28 Å", "moved_from_there_Å": 0.3, "s_electrons_gained_in_r²SCAN": 0.09, "initial-state_shift_in_r²SCAN_eV": 0.43, "of_which_the_change_from_the_perfect_film_eV": 0.69, "shift_with_the_hole_eV": {"r²SCAN": -0.1, "LAK": -0.13, "HSE06": -0.14}}], "other_atoms_within_4_Å": {"columns": "the atom (and its neighbours), its distance from the defect in Å, its initial-state shift in r²SCAN, and the change in that from the perfect film, in eV", "rows": ["In 34 (5 O, was 6 O) 2.55 0.25 0.65", "O 139 (In4) 2.78 -0.02 0.22", "O 117 (In3) 3.00 -0.07 0.31", "O 137 (In4) 3.02 0.29 0.19", "O 83 (In3) 3.05 0.18 0.02", "O 164 (In4) 3.28 -0.42 0.02", "O 133 (In3, was In4) 3.40 -0.78 -0.15", "O 118 (In4) 3.44 0.10 -0.10", "In 35 (6 O) 3.50 -0.26 0.05", "O 178 (In4) 3.54 0.11 0.14", "O 167 (In4) 3.75 0.18 -0.11", "In 70 (4 O) 3.77 -0.03 0.15", "In 51 (6 O) 3.94 -0.49 0.14"]}, "initial-state_shifts_in_r²SCAN_of_the_cell's_107_O": {"mean_change_from_the_perfect_film_of_the_10_within_4_Å_eV": 0.09, "greatest_eV": {"here": 0.71, "at_the_same_sites_in_the_perfect_film": 0.74}, "number_over_+0.8_eV": {"here": 0, "at_the_same_sites_in_the_perfect_film": 0}}, "mean_seconds_for_one_hole_on_16_vCPUs,_with_the_last_two_starting_from_r²SCAN's_orbitals": {"the start in PBEsol": 241, "r²SCAN": 338, "LAK": 556, "HSE06": 2394}, "run_times": ["r²SCAN ground state, with core levels and field gradients, in VASP, 2 runs (179 to 180 atoms): 550 to 740 s each on 16 vCPUs (AMD EPYC).", "single points with a core hole in r²SCAN, then LAK, then HSE06, in VASP, 3 runs (179 atoms): 2,909 to 4,558 s each on 16 vCPUs (AMD EPYC, Intel Xeon).", "LAK ground state, with core levels and field gradients, in VASP (179 atoms): 919 s on 16 vCPUs (AMD EPYC).", "HSE06 ground state, with core levels and field gradients, in VASP (179 atoms): 1,977 s on 16 vCPUs (Intel Xeon)."]}